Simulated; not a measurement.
{"molecule": "GeH2(SMe2)", "what": "The cross section and rate for the ionisation of (dimethyl sulfide)dihydridogermanium by electrons, with its polarisability, in the gas", "formula": "C2H8GeS", "ligands": {"SMe2": "dimethyl sulfide"}, "about": "Each species is calculated as one molecule in vacuum, in its lowest form found. Molecules are chosen to fill series, and some have never been made.", "series": ["The ions of MH2(SMe2), in the gas", "The ions of GeH2L (L neutral), in the gas"], "method": {"structure": "The lowest form found of the neutral, a singlet, from starts that the learned potential OrbMol-v2 proposed. It was relaxed in ωB97X-D3(BJ), in PySCF.", "cross_section": "The binary-encounter-Bethe (BEB) model of Kim and Rudd (Phys. Rev. A 50, 3954), a formula with no fitted constant, on the binding and kinetic energies of Hartree–Fock orbitals from PySCF 2.15.1. Those are in def2-TZVP. The level with the largest share (96%) of the orbital that ωB97X-D3(BJ)'s ion lacks is moved to ωB97M-V's vertical ionisation energy, as is any that lies above that, and the others keep Hartree–Fock's energies, which are often too deep. The rates depend strongly on those levels, so they're rougher than the peak. It's the total over all the ions that a collision gives, but leaves out excitation followed by autoionisation. Orbitals of like energies are listed together. Atoms beyond Ne have that basis uncontracted, and SBKJC core potentials, after Huo and Kim (Chem. Phys. Lett. 319, 576). Ionisation from those cores is left out.", "on_G₀W₀'s_levels": "The same sum, on ωB97X-D3(BJ)'s orbitals in that basis, with their binding energies from PySCF's G₀W₀ (density-fitted, by analytic continuation), and with no level moved. Each estimates a band of the photoelectron spectrum, without spin–orbit coupling, though beyond about 20 eV a real band often breaks up into satellites. Levels that DFT puts deeper than 40 eV only keep DFT's energies, and are marked so. A level's make-up is Löwdin's, in the free atoms' orbitals.", "dipole_and_polarisability": "ωB97M-V without its VV10 term, in PySCF, with all electrons in x2c-TZVPPall and diffuse functions. The polarisability is the electronic part alone, from the dipole in small static fields."}, "checks_against_measurements": ["On 13 measured peak cross sections of main-group molecules (etchants, CO2 and halides of Si, Ga, Ge and Sn), BEB on Hartree–Fock's levels is off by a mean of 1.54 Å² (20.6%), and it misses the limits that were set beforehand (20% in values, 50% in their differences, and 85% of those with the right sign). Its mean signed error is -9.8%, and its largest is 3.71 Å². Its differences between related molecules are 38% off, and 10 of the 11 that are clearly not zero have the right sign. On those 13, BEB on G₀W₀'s levels is off by 22.7%, and misses the limits too. On 7 more (alcohols, oxides of nitrogen and C2H2), which are too few to judge, the two are off by 12.5% and 20.6%, or 16.1% and 19.5% with a rough value for SiMe4.", "The rates, and the cross sections away from the peak, aren't checked.", "On 240 measured photoelectron bands up to 20 eV, of 50 small closed-shell molecules with no metal (matched in order), G₀W₀ is off by a mean of 0.24 eV (1.6%) and at most 1.0 eV, which passes the limit of 3% that was set beforehand. On 58 measured first bands of closed shells, many with heavy atoms, G₀W₀ is off by a mean of 0.15 eV (1.3%) and at most 0.5 eV, which passes the limit of 3% that was set beforehand. Radicals' aren't checked.", "On 16 measured polarisabilities (of hydrides, halides, three metallocenes and OsO4), ωB97M-V is off by a mean of 0.31 Å³ (3.6%), which passes the limit of 6% that was set beforehand, as do its trends. It had no case like this one, so this counts as unchecked."], "vertical_ionisation_energy_eV": {"ωB97M-V": 7.87, "PBE0-D3(BJ)": 7.78, "r²SCAN-D4": 7.78, "B2GP-PLYP-D3(BJ)": 7.82, "CCSD(T)": 7.94}, "Hartree–Fock_orbitals_[binding_eV,kinetic_eV,electrons]": [[7.9, 12.0, 2, "moved to the ionisation energy"], [10.7, 18.6, 2], [11.0, 16.4, 2], [13.1, 23.3, 2], [14.5, 29.2, 2], [16.2, 27.4, 2], [16.6, 25.0, 2], [16.7, 22.2, 2], [17.3, 24.0, 2], [18.6, 13.7, 2], [23.2, 24.8, 2], [26.7, 34.2, 2], [30.2, 21.5, 2], [306.8, 435.9, 4]], "BEB_cross_section_Å²": {"8 eV": 0.0491, "10 eV": 0.848, "12 eV": 1.89, "15 eV": 3.72, "20 eV": 6.81, "30 eV": 11.1, "50 eV": 13.9, "70 eV": 14.1, "100 eV": 13.2, "200 eV": 9.93, "500 eV": 5.58, "1000 eV": 3.33}, "its_peak": {"eV": 62, "Å²": 14.2}, "BEB_rate_coefficient_for_Maxwellian_electrons_m³_per_s": {"kT = 2 eV": {"value": 1e-15, "with_the_methods'_highest_and_lowest_ionisation_energies": [9.7e-16, 1.1e-15]}, "kT = 3 eV": {"value": 5.7e-15, "with_the_methods'_highest_and_lowest_ionisation_energies": [5.6e-15, 5.9e-15]}, "kT = 5 eV": {"value": 2.8e-14, "with_the_methods'_highest_and_lowest_ionisation_energies": [2.8e-14, 2.9e-14]}, "kT = 10 eV": {"value": 1.2e-13, "with_the_methods'_highest_and_lowest_ionisation_energies": [1.2e-13, 1.2e-13]}}, "on_G₀W₀'s_levels": {"G₀W₀_levels_[binding_eV,kinetic_eV,electrons,make-up]": [[7.9, 12.5, 2, "60% Ge 4p, 22% Ge 4s"], [10.2, 17.9, 2, "43% S 3p, 34% H 1s"], [10.5, 17.5, 2, "41% H 1s, 27% Ge 4p"], [12.5, 23.9, 2, "45% S 3p, 21% C 2p"], [13.7, 30.0, 2, "55% C 2p, 22% H 1s"], [15.2, 27.8, 2, "60% C 2p, 36% H 1s"], [15.6, 24.1, 4, "48% C 2p, 31% H 1s"], [16.2, 24.0, 2, "56% C 2p, 28% H 1s"], [16.8, 13.2, 2, "34% Ge 4s, 25% H 1s"], [20.7, 26.0, 2, "27% S 3s, 24% H 1s"], [23.7, 35.1, 2, "52% C 2s, 35% H 1s"], [26.1, 21.1, 2, "38% S 3s, 30% C 2s"], [280.8, 435.5, 4, "99% C 1s", "DFT's"]], "BEB_cross_section_Å²": {"8 eV": 0.0242, "10 eV": 0.793, "12 eV": 2.03, "15 eV": 4.04, "20 eV": 7.65, "30 eV": 12.3, "50 eV": 15.3, "70 eV": 15.4, "100 eV": 14.3, "200 eV": 10.7, "500 eV": 5.99, "1000 eV": 3.56}, "its_peak": {"eV": 60, "Å²": 15.5}, "BEB_rate_coefficient_for_Maxwellian_electrons_m³_per_s": {"kT = 2 eV": 1e-15, "kT = 3 eV": 6.1e-15, "kT = 5 eV": 3.1e-14, "kT = 10 eV": 1.3e-13}, "agreement": "Its first level, at 7.93 eV, is 1% above ωB97M-V's vertical ionisation energy. Its peak is 9% above that on Hartree–Fock's levels, and its rate at kT = 3 eV is 8% above theirs."}, "in_ωB97M-V": {"dipole_moment_D": 4.27, "mean_polarisability_Å³": 13.4}, "atoms_in_ωB97X-D3(BJ)_Å": "Ge 0.000 0.000 0.000; H 1.467 0.280 -0.560; H -0.691 0.369 -1.382; C 0.818 3.211 -0.786; S -0.100 2.370 0.506; C 1.090 2.453 1.846; H 0.954 4.262 -0.527; H 1.775 2.711 -0.932; H 0.226 3.126 -1.697; H 2.020 1.972 1.541; H 0.660 1.914 2.689; H 1.267 3.493 2.125", "run_times": ["ωB97X-D3(BJ) relaxations of a neutral species, with its vibrations, and its single points in four functionals and with spin–orbit coupling, and its ions at that structure, its Hartree–Fock orbitals and its dipole in small fields, in PySCF (12 atoms): 444 s on 4 vCPUs (AMD EPYC).", "ωB97X-D3(BJ) single points of a neutral and its cation, with the neutral's Hartree–Fock orbitals and G0W0 levels, in PySCF (12 atoms): 70 s on 4 vCPUs (Intel Xeon)."]}